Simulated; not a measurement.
{"formula": "MgZnCoF6", "space_group": "P-31c", "property": "surface energy and band edges", "of": {"face": "(1 0 -1 0)", "termination": "ZnCoF4, with Mg2F4 at 1.46 Å beneath it as cut"}, "method": {"name": "r²SCAN+U (U = 2.3 eV on Co) on a slab, with HSE06 for the band edges that are marked so", "program": "dft", "known_error": "Magnets with a gap are untested, and on ten faces of other crystals ionisation energies were on average 0.8 eV too low in r²SCAN and 0.4 eV off in HSE06, and up to 1.7 and 1.1 too low. No slab in those tests had a U."}, "notes": ["The slab was started in the crystal's magnetic order, and no other was tried at the face.", "The band edges are the crystal's own, and leave out the face's states in the gap.", "The moments are sizes, for each element's outermost atoms, however deep those lie. Each is within a sphere whose radius is about 0.4 of its atom's shortest bond, so a change in that bond at the face changes the value by that alone.", "The cut breaks 8.9 Co–F (2.04 Å) and 8.9 Zn–F (2.03 Å) bonds per nm², for the two new faces together.", "In the slab's middle, the orbitals that have a U started from the crystal's own filling. Near its faces they went on from a thinner slab's, which had started from that too. The free atoms were slightly shaken. The outer ions' other fillings weren't searched, and one may lie lower.", "The slab is bare and stoichiometric. A learned potential (PET-OMat) chose its cut and starting positions, from which r²SCAN+U relaxed it, with its middle held. A reconstruction may have been missed.", "The remaining notes are on the crystal's structure and ground state.", "In our tests on five chlorides and bromides, the gap in r²SCAN with a U was up to 1.5 eV too narrow. We have tested no fluoride, whose gap may be several eV too narrow.", "r²SCAN+U can choose the wrong magnetic order, or give one to a crystal that really has none."], "caution": "Some of these results are doubtful; see the notes after them.", "structure": {"cell": {"a": 5.124, "c": 8.819}, "sites": [["Mg", "2b", 0, 0, 0], ["Zn", "2c", "1/3", "2/3", 0.25], ["Co", "2d", "2/3", "1/3", 0.25], ["F", "12i", -0.0023, 0.3256, 0.6274]], "relaxed_in": "r²SCAN+U (U = 2.3 eV on Co)", "starting_structure": "a calculated one from the Alexandria database", "slab": {"atoms": 90, "thickness_A": 22.2, "surface_cell": {"a": 5.12, "b": 8.82, "gamma": 90.0}}}, "values": {"surface_energy_J_per_m2": 0.92, "ionisation_energy_eV": 6.53, "electron_affinity_eV": 2.42, "ionisation_energy_hse06_eV": 6.94, "electron_affinity_hse06_eV": 1.68, "gap_at_face_eV": 3.52, "empty_surface_states_below_conduction_bottom_eV": 0.59, "tensile_surface_stress_averaged_over_directions_N_per_m": 1.2, "outer_atoms_move_out_from_slab_middle_A": {"F": 0.05, "Zn": -0.15, "Co": -0.1}, "moment_within_spheres_of_topmost_atoms_μB": {"Co": 2.52}, "their_moment_within_spheres_in_the_crystal_μB": {"Co": 2.65}}, "ground_state": {"method": "r²SCAN+U", "program": "dft", "energy_above_hull_meV_per_atom": 34, "magnetic_order": "ferromagnetic", "kind_of_order_is_decided_in_this_method": false}, "notes_on_the_results": {"notes": ["In HSE06 the crystal and the slab may have their open shells in different states, so its band edges are less sure.", "Another cut of this face gives 0.88 J/m².", "The remaining notes are on the crystal's structure and ground state.", "The magnetic order is undecided, since the lowest states are too close to rank with confidence."]}, "run_times": {"this_property": ["The learned potential PET-OMat, first guess at the structure, which DFT may not use (18 atoms): 9 s on 4 vCPUs (AMD EPYC).", "The learned potential PET-OMat, screening and relaxations of candidate slabs, 4 runs: from 77 s (at most 96 atoms, 1 face) to 7.8 min (at most 96 atoms, 11 faces) on 16 vCPUs (AMD EPYC), summing to 14 min.", "r²SCAN+U relaxation in a fixed cell, 11 runs (spin-polarised): from 25 s (18 atoms, 64 k-points, 5 steps) to 4.4 min (108 atoms, 8 k-points, cell with vacuum, 5 steps) on 16 vCPUs (AMD EPYC), summing to 25 min.", "r²SCAN+U single point, 3 runs (18 atoms, spin-polarised): from 26 s (64 k-points) to 45 s (90 k-points) on 4 vCPUs (AMD EPYC), summing to 1.8 min.", "r²SCAN+U single point, 12 runs (spin-polarised, cell with vacuum): from 28 s (72 atoms, 3 k-points) to 3.0 min (126 atoms, 9 k-points) on 16 vCPUs (AMD EPYC), summing to 15 min.", "r²SCAN+U single point with band energies, 4 runs (spin-polarised, cell with vacuum): from 4.5 min (90 atoms, 12 k-points, bands at 29 k-points) to 7.3 min (126 atoms, 9 k-points, bands at 20 k-points) on 16 vCPUs (AMD EPYC), summing to 23 min.", "r²SCAN+U single point with band energies (18 atoms, 48 k-points, bands at 1 k-point, spin-polarised): 12 s on 4 vCPUs (AMD EPYC).", "HSE06 single point (18 atoms, 48 k-points, spin-polarised): 26 s on 16 vCPUs (AMD EPYC).", "HSE06 single point, unfinished (72 atoms, 3 k-points, spin-polarised, cell with vacuum): 5.0 h on 16 vCPUs (AMD EPYC).", "HSE06 single point, 2 runs (54 atoms, 6 k-points, spin-polarised, cell with vacuum): 1.9 to 2.3 h each on 16 vCPUs (AMD EPYC).", "HSE06 single point (90 atoms, 4 k-points, spin-polarised, cell with vacuum): 2.5 h on 32 vCPUs (AMD EPYC).", "Together these used 250 vCPU-hours.", "These runs were for 4 cuts of its faces together."]}}